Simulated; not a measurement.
{"formula": "Y3Ni7Si2", "space_group": "R-3m", "property": "orbital make-up of the electronic states", "method": {"name": "r²SCAN, with Löwdin's projections of the states", "program": "our DFT code", "known_error": "In our tests on 61 crystals, our DFT code and VASP agreed within 0.05 eV on a centre and 1 point on a share nine times in ten, but another choice of orbitals often changes a share by 10 to 60% of itself, and typically moves a centre by 0.1 eV, or by 0.3 for an early metal's d and 0.7 for a metal's p."}, "notes": ["Our DFT code projects the states on free atoms' orbitals, made orthogonal by Löwdin's method, and our own script averages over energy, so counts and shares are approximate.", "A shell's centre is the mean energy of the middle 80% of its filled states, over all its element's atoms, and its marks are the means around their 10% and 90% points. Its count includes its share of the bonds, so a formally empty shell has one too.", "Energies are from the Fermi level, and states are counted down to −12 eV, or −17 for Y 4d and Si 3p. A shell may have gaps between its marks, so its centre is a mean and needn't be a level. Weight in a distant band can pull a mark far out, and the centre too.", "Densities of states are of both spins, and are converged to about 5%, except beside narrow peaks and in dips. Those at the Fermi level are averaged over about 0.1 eV, so beside a steep edge they take in its tail.", "The rest of the states lies in shells that aren't named, such as most elements' outer s, or in no orbital, as between the atoms. Most metals' empty p shells aren't projected on, so their neighbours' counts and shares take in part of that weight.", "The d shell of Y is wide enough to take in part of the neighbours' states, so its weight in the filled states and at the Fermi level can be too high."], "values": {"filled_shells": {"Y 4d": {"electrons_per_atom": 2.3, "centre_eV": -2.58, "lower_mark_eV": -5.7, "upper_mark_eV": -0.6}, "Ni 3d": {"electrons_per_atom": 8.8, "centre_eV": -2.17, "lower_mark_eV": -3.6, "upper_mark_eV": -0.9}, "Si 3p": {"electrons_per_atom": 3.0, "centre_eV": -4.37, "lower_mark_eV": -7.2, "upper_mark_eV": -1.0}}, "states_at_the_fermi_level_per_eV_per_atom": 0.71, "mean_states_per_eV_per_atom_in_ranges_from_the_fermi_level": {"−1.5 to 0 eV": 1.1, "−0.3 to 0 eV": 0.7, "0 to 0.3 eV": 0.55, "0 to 1.5 eV": 0.64}, "shares_at_the_fermi_level_percent": {"Ni 3d": 56, "Y 4d": 20, "Si 3p": 9, "the rest": 16}, "states_at_the_fermi_level_per_eV_per_atom_of_its_element": {"Y 4d": 0.55, "Ni 3d": 0.68, "Si 3p": 0.37}}, "structure": {"cell": {"a": 5.106, "c": 23.051}, "sites": [["Y", "3a", 0, 0, 0], ["Y", "6c", 0, 0, 0.1419], ["Ni", "3b", 0, 0, 0.5], ["Ni", "18h", 0.1645, 0.8355, 0.4108], ["Si", "6c", 0, 0, 0.3318]], "relaxed_in": "r²SCAN", "starting_structure": "a calculated one from the Alexandria database"}, "ground_state": {"method": "r²SCAN", "program": "our DFT code", "energy_above_hull_meV_per_atom": 48, "magnetic_order": "none"}, "notes_on_the_results": {"notes": ["Within 1.5 eV of the Fermi level the density of states, per eV and atom and averaged over about 0.1 eV, is highest (2.77) at the lower end of that range. Within 1.5 eV of the Fermi level it is lowest (0.43) at +0.35 eV."]}, "run_times": {"this_property": ["Our DFT code, r²SCAN single point with density of states (12 atoms, 8×8×8 k-mesh, 15×15×15 k-mesh for the density of states): 32 s on 16 vCPUs (AMD EPYC)."]}}